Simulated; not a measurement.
{"formula": "CeO", "space_group": "Fm-3m", "property": "electron–phonon coupling and superconductivity", "method": {"name": "An attempt at harmonic phonons and their coupling to the electrons by linear response in r²SCAN, without spin–orbit coupling, and then at the isotropic Eliashberg equations, with an assumed μ* of 0.13, the conventional value (arXiv:cond-mat/9604124), which we take at the phonons' root mean square energy", "program": "dft", "known_error": "In our tests on 39 superconductors it gave 0.3 to 5.5 times the measured transition temperature, and typically 1.3 times, on 20 its λ was typically 1.5 times the value inferred from experiment, and a few metals that hardly superconduct, or don't, got transitions of up to 12 K, but no crystal in those tests has f electrons among its bands."}, "notes": ["r²SCAN treats the f electrons of Ce as ordinary band electrons, which is wrong where they are nearly localised. Their repulsion, which is left out, makes them heavier, and can break pairs or bind them without phonons, so the real heat capacity and transition may be quite different. Spin–orbit coupling is left out, which may matter with Ce.", "The remaining notes are on the crystal's structure and ground state.", "r²SCAN leaves the 4f electron of trivalent Ce at the Fermi level, which can make an insulator a metal. A partly filled 4f shell has several states in r²SCAN, and a calculation can end in one that is up to 0.1 eV per atom above the lowest.", "Without a U, r²SCAN can turn an insulating oxide or halide with moments into a metal.", "r²SCAN can give a metal moments that are too large, or that the real one lacks, and can choose the wrong order."], "caution": "The crystal's structure or ground state is in some doubt; see the notes after the results.", "values": {"electron_phonon_coupling_lambda": null, "superconducting_temperature_K": null}, "structure": {"cell": {"a": 5.013}, "sites": [["Ce", "4a", 0, 0, 0], ["O", "4b", 0.5, 0.5, 0.5]], "relaxed_in": "r²SCAN", "starting_structure": "a calculated one from the Materials Project"}, "ground_state": {"method": "r²SCAN", "program": "dft", "energy_above_hull_meV_per_atom": 0, "magnetic_order": "antiferromagnetic", "kind_of_order_is_decided_in_this_method": false}, "notes_on_the_results": {"notes": ["No value is given. The ground state has moments, which a run in PBEsol didn't keep, and this calculation is of the crystal without them.", "Its Fermi surface has features that are too fine for the mesh. There were 4 runs, in which the phonons' mesh, the k-points and the Fermi surface's mesh stood for supercells of the following widths. At 14, 42 and 119 Å, the Fermi surface wasn't well resolved, and λ was 0.11. At 14, 42 and 162 Å, the same happened. At 14, 42 and 211 Å, the same happened. At 14, 42 and 274 Å, the Fermi surface wasn't well resolved, and λ was 0.10. No larger mesh was tried, by our limits on a calculation's memory and time. The run's numbers follow all the same. They may be far off.", "The DFT code relaxed the crystal again in r²SCAN, where its volume is 2.7% smaller. Linear response gave its harmonic phonons and their coupling to the electrons, on a mesh that stands for a supercell 14 Å wide. The electrons' smearing of 0.4 eV, with which the phonons were calculated, can hide a weak charge-density wave. For the sums over the Fermi surface, the phonons and their coupling were interpolated onto a much denser mesh.", "Coupling: λ = 0.10, with 1.18 states per eV per atom at r²SCAN's Fermi level. The phonons that couple have a logarithmic mean of 19.4 meV and a root mean square of 24.4 meV, so λ⟨ω²⟩ = 63 meV². That product goes inversely as the mass of the atoms that move, so it weighs light atoms most, and compares the strength of scattering only between crystals of like masses. The highest phonon is 47.4 meV.", "Phonons under 18.4 meV give half of λ. By wavevector, the 34% of the zone that couples most strongly gives half. The three lowest of the 6 branches give 81%. By the atoms that move, Ce gives 0.08 and O gives 0.02.", "Transition: the isotropic Eliashberg equations give none down to 0.1 K with an assumed repulsion of μ* = 0.13, or even 0.10.", "The coupling makes the electrons 1 + λ = 1.10 times as heavy, and with that their heat capacity over the temperature is γ = 6.17 mJ/(mol K²) per formula unit. The bands alone give a plasma energy of E = 2.9 eV and a Fermi speed of v = 0.21 × 10⁶ m/s, in the mean over directions. With no isotropic transition, no gap, penetration depth or coherence length is given.", "With an eighth of the points on the mesh for the Fermi surface, λ comes out 3% higher. The density of states on the mesh for the Fermi surface is 13% above the converged one, so λ is probably about as much too high. The figure that is given for the states at the Fermi level is the converged one, and not the mesh's. These numbers are from the run at 14, 42 and 274 Å.", "The remaining notes are on the crystal's structure and ground state.", "The magnetic order is undecided, since the states that were compared may fill their orbitals differently."]}, "run_times": {"this_property": ["r²SCAN single point (2 atoms, 7×7×7 k-mesh): 4 s on 4 vCPUs (AMD EPYC).", "r²SCAN relaxation, 2 runs (2 atoms): 6 s (14×14×14 k-mesh, 4 steps) and 7 s (19×19×19 k-mesh, 2 steps) on 4 vCPUs (AMD EPYC).", "r²SCAN DFPT electron–phonon coupling with its ground state, Boltzmann resistivity and Eliashberg equations, 2 runs (2 atoms, 12×12×12 k-mesh, 4×4×4 q-mesh): 2.7 min (34×34×34 fine k- and q-mesh) and 3.7 min (46×46×46 fine k- and q-mesh) on 16 vCPUs (AMD EPYC).", "r²SCAN DFPT electron–phonon coupling with its ground state, Boltzmann resistivity and Eliashberg equations, 2 runs (2 atoms, 12×12×12 k-mesh, 4×4×4 q-mesh): 2.5 min (60×60×60 fine k- and q-mesh) and 14 min (78×78×78 fine k- and q-mesh) on 60 vCPUs.", "Together these used 18 vCPU-hours."]}}